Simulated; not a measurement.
{"formula": "CeNbN3", "space_group": "P2_1/m", "property": "effective masses", "method": {"name": "r²SCAN without spin–orbit coupling or phonons, as the bare bands' conductivity masses, averaged over each edge's carriers at 300 K", "program": "The DFT code and BoltzTraP2 26.3.1"}, "notes": ["A carrier's mass is the harmonic mean over directions.", "The distance to the next band is the least at one k-point, among the states within 0.1 eV of the edge.", "Coordinates of k are in the reciprocal axes of the conventional cell.", "The remaining notes are on the crystal's structure and ground state.", "The gap in r²SCAN is typically 20 to 30% too narrow, by our tests."], "caution": "Some of these results are doubtful; see the notes after them.", "values": {"electron_mass_mₑ": 9.4, "electron_masses_by_direction_mₑ": {"along c": 4.5, "along b": 16, "normal to the bc plane": 29}, "electron_density_of_states_mass_mₑ": 11, "effective_density_of_conduction_states_at_300_K_per_cm3": 8.6e+20, "conduction_bottom_at": "Γ", "distance_to_the_next_conduction_band_eV": 0.0, "hole_mass_mₑ": 1.2, "hole_masses_by_direction_mₑ": {"at 20° from c": 0.88, "along b": 0.93, "at 20° from the normal to the bc plane": 3.9}, "hole_density_of_states_mass_mₑ": 2.3, "effective_density_of_valence_states_at_300_K_per_cm3": 8.9e+19, "valence_top_at": "near k = (0.49, 0.17, −0.49)", "distance_to_the_next_valence_band_eV": 0.28}, "structure": {"cell": {"a": 5.557, "b": 3.806, "c": 7.649, "beta": 105.45}, "sites": [["Ce", "2e", 0.2155, 0.25, 0.3733], ["Nb", "2e", 0.4148, 0.25, 0.8289], ["N", "2e", 0.0876, 0.25, 0.6753], ["N", "2e", 0.4363, 0.25, 0.1131], ["N", "2e", 0.5675, 0.25, 0.6249]], "relaxed_in": "r²SCAN", "starting_structure": "a calculated one, made by putting other elements into a structure from the Materials Project or the Crystallography Open Database and relaxing it with the learned potential PET-OMat"}, "ground_state": {"method": "r²SCAN", "program": "dft", "energy_above_hull_meV_per_atom": 30, "magnetic_order": "none"}, "notes_on_the_results": {"notes": ["The conduction band may be cerium's 4f, which r²SCAN misplaces.", "The remaining notes are on the crystal's structure and ground state.", "The crystal lies 30 meV per atom above another structure of this formula, one from our own calculations in space group Pnma."], "on_the_method": {"known_error": "We have no test on bands as narrow as its electrons', whose masses depend strongly on the functional, and whose real carriers often hop as small polarons."}}, "run_times": {"this_property": ["r²SCAN single point with band energies, 2 runs (10 atoms, 60 k-points): 6 s (bands at 1 k-point) and 8 s (bands at 95 k-points) on 4 vCPUs (AMD EPYC).", "r²SCAN single point with band energies, 4 runs (10 atoms, 60 k-points): from 6 s (bands at 264 k-points) to 9 s (bands at 320 k-points) on 16 vCPUs (AMD EPYC), summing to 31 s.", "BoltzTraP2, band interpolation and Boltzmann transport (10 atoms, 12 bands, 612 irreducible k-points): 10 s on 4 vCPUs (Intel Xeon).", "Together these used 9.9 vCPU-minutes."]}}